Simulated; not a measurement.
{"formula": "Sr3Zn2Al9", "space_group": "Immm", "property": "relaxed structure and formation energy", "method": {"name": "r²SCAN", "program": "dft", "known_error": "On alloys and other crystals with few anions or none in our tests, it missed measured formation enthalpies by 0.05 eV per atom and volumes by 1.5% on average. Its competing phases and elements may have used any of our builds. Put on one zero, their energies agreed within 0.13 meV per atom in nine of ten, but about one magnetic run in fifty ended in another state."}, "notes": ["A learned potential took the relaxation's first steps, and DFT finished it. No distortion of lower symmetry was looked for, except any that an order of spins or orbitals brings, so the crystal may be unstable against one.", "The hull is built from a list of measured and predicted phases of these elements, in the same method. Most of those were relaxed by a learned potential and then loosely by DFT, which in a few left the potential's cell as it was.", "The states at the Fermi level are averaged over about 0.1 eV.", "A label such as Sr1 counts that element's sites, in the structure's order.", "The formation energy is relative to fcc Sr (ferromagnetic in r²SCAN, unlike the real metal; the moments lower that metal by about 8 meV per Sr atom), hcp Zn and fcc Al.", "Our list of phases has no other structure of this formula, so none was compared."], "values": {"formation_energy_eV_per_atom": -0.203, "energy_above_hull_meV_per_atom": 101, "cohesive_energy_eV_per_atom": 3.11, "band_gap_eV": 0.0, "states_at_fermi_level_per_eV_per_atom": 0.34, "unenhanced_sommerfeld_coefficient_mJ_per_K2_per_mol_of_atoms": 0.8, "density_g_per_cm3": 3.53, "volume_Å3_per_atom": 21.39, "magnetic_order": "none", "dimensions_of_bonding": 3, "is_polar": false, "nearest_neighbours_Å": {"Zn–Al": 2.62, "Al–Al": 2.7, "Sr–Zn": 3.27, "Sr–Al": 3.28}, "neighbours": {"Sr1": "12 Al at 3.36 Å, 4 Zn at 3.74 Å and 2 Sr at 4.02 Å", "Sr2": "2 Zn at 3.27 Å, 14 Al at 3.28 to 3.76 Å and 1 Sr at 4.02 Å", "Zn": "8 Al (2 at 2.62, 4 at 2.87 and 2 at 3.11 Å) and 4 Sr (2 at 3.27 and 2 at 3.74 Å)", "Al1": "4 Al at 2.88 Å, 4 Zn at 3.11 Å and 4 Sr at 3.34 Å [cuboctahedron]", "Al2": "4 Al (2 at 2.70, 1 at 2.79 and 1 at 2.88 Å), 2 Zn at 2.87 Å and 4 Sr (2 at 3.28, 1 at 3.36 and 1 at 3.63 Å) [1 more Al at 3.54 Å]", "Al3": "1 Zn at 2.62 Å, 4 Al (2 at 2.70, 1 at 2.77 and 1 at 2.79 Å) and 4 Sr (2 at 3.28 and 2 at 3.36 Å)"}, "lowest_mixture_of_other_formulas": [{"formula": "SrZnAl3", "space_group": "I4mm", "share_of_atoms": 0.714, "formation_energy_eV_per_atom": -0.316, "structure_is_by_analogy": true}, {"formula": "SrAl4", "space_group": "I4/mmm", "share_of_atoms": 0.179, "formation_energy_eV_per_atom": -0.26, "structure_is_from": "the Materials Project"}, {"formula": "SrAl2", "space_group": "Imma", "share_of_atoms": 0.107, "formation_energy_eV_per_atom": -0.3, "structure_is_from": "the Materials Project"}], "energy_above_that_mixture_meV_per_atom": 101}, "structure": {"cell": {"a": 4.503, "b": 10.248, "c": 12.981}, "sites": [["Sr", "2a", 0, 0, 0], ["Sr", "4i", 0, 0, 0.3097], ["Zn", "4h", 0, 0.2087, 0.5], ["Al", "2d", 0.5, 0, 0.5], ["Al", "8l", 0, 0.2782, 0.1363], ["Al", "8l", 0, 0.3647, 0.3402]], "relaxed_in": "r²SCAN", "before_relaxation": {"source": "a calculated one from the Alexandria database", "space_group": "Immm", "cell": {"a": 4.527, "b": 10.272, "c": 13.038}, "sites": [["Sr", "2a", 0, 0, 0], ["Sr", "4i", 0, 0, 0.309], ["Zn", "4h", 0, 0.2032, 0.5], ["Al", "2d", 0.5, 0, 0.5], ["Al", "8l", 0, 0.2776, 0.1378], ["Al", "8l", 0, 0.3655, 0.3408]]}}, "notes_on_the_results": {"notes": ["No moments survive from a start with parallel spins."]}, "run_times": {"relaxation_and_ground_state": ["The learned potential PET-MAD, first guess at the structure, which DFT may not use (14 atoms): 10 s on 4 vCPUs (Intel Xeon).", "r²SCAN single point, 2 runs (14 atoms): 10 s (135 k-points, light settings) and 13 s (45 k-points, spin-polarised) on 4 vCPUs (AMD EPYC).", "r²SCAN single point, 2 runs (14 atoms): 7 s (288 k-points) and 7 s (135 k-points, spin-polarised, light settings) on 16 vCPUs (AMD EPYC).", "r²SCAN relaxation, 2 runs (14 atoms, 5 steps): 11 s (135 k-points) and 14 s (288 k-points) on 16 vCPUs (AMD EPYC).", "r²SCAN single point with band energies (14 atoms, 135 k-points, bands at 148 k-points): 13 s on 16 vCPUs (AMD EPYC).", "Together these used 16 vCPU-minutes."]}}